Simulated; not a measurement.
{"material": "amorphous SiO₂/largely crystalline HfO₂ with an oxide layer of 75% Ba and 25% W", "family": "dipole layers between amorphous silica and largely crystalline hafnia", "design": {"dopant": "W", "codopant": "Ba", "share": 75}, "added_cations_1e14_per_cm2": {"Ba": 5.44, "W": 1.81}, "method": "Learned potentials made this structure. NEP89 quenched the two films, and PET-MAD relaxed them, and then, with every mass set to 25 u, melted the middle of the stack at 5000 K, held it at 3200 K for 4.5 ps, cooled it to 1400 K in 9 ps and then to 100 K, and relaxed it. r²SCAN at 500 eV (PAW, Γ point, dipole correction) then relaxed it for up to 12 steps, towards 0.12 eV/Å. Atoms tagged 0 stayed where the potentials put them, and those tagged 2 moved as one body. The undoped stacks' and crystalline oxides' values were calculated beforehand in the DFT code, with the same PAW files. A threshold shift is the vacuum step of a blank, which is the same stack with a layer of HfO₂, less this stack's.", "check_against_measurements": "This method missed its check: for six elements, differences between mean shifts were 0.32 V off, where 0.25 was allowed and predicting no change gives 0.44. That supports a large change's direction, and not its size. The other quantities are unchecked. No measured shift was compared for Ba. No measured shift was compared for W.", "limits": "There is no silicon channel, gate metal or fixed charge, and the layer was put at the interface by hand. The potentials have no explicit long-range electrostatics. PET-MAD's energies favour large dipoles more than r²SCAN's do, so it probably exaggerates differences between layers. The slab's free faces can set its gap. The melt's height is fixed by an assumed volume for each oxide, which the added thickness mostly repeats.", "note": "This is one small glass. Its step scatters from glass to glass by 0.6 to 1.2 V, depending on the layer, so only the mean of many is a prediction. A state's shares are as the DFT code divides it among the atoms, and another division would give other shares.", "zero_of_the_shifts": "The blank only adds HfO₂ to HfO₂, which should shift nothing, yet its vacuum step lies 0.26 ± 0.05 V from that of the stack with no layer, for an unknown cause. So the zero of these shifts is unsure by about that much, and those from the blank were mostly more negative than the measured ones.", "threshold_shift_of_all_cells_V": {"mean": -1.109, "standard_error": 0.077, "cells": 126, "mean_from_the_stack_with_no_layer": -0.844}, "r2SCAN": {"vacuum_step_hafnia_less_silica_eV": 0.151, "slab_gap_eV": 3.359, "highest_filled_state_shares": {"O": 0.95, "Si": 0.0, "Hf": 0.05, "Ba": 0.0, "W": 0.0}, "lowest_empty_state_shares": {"O": 0.39, "Si": 0.0, "Hf": 0.06, "Ba": 0.01, "W": 0.54}, "threshold_shift_V": -1.942, "largest_force_left_eV_per_angstrom": 0.266, "dopants": {"Ba": {"effective_coordination_number": 6.17, "oxygen_bond_angstrom": 2.762, "share_of_its_oxygens_on_Si": 0.39, "share_of_its_oxygens_on_Hf": 0.68}, "W": {"effective_coordination_number": 4.31, "oxygen_bond_angstrom": 1.811, "share_of_its_oxygens_on_Si": 0.0, "share_of_its_oxygens_on_Hf": 0.67}}, "Si_O_Si_bridges": 44, "oxygens_on_one_Si": 8, "O_O_bonds": 0}, "structure_from_the_learned_potentials": {"cell_angstrom": [10.5, 10.5, 30.0], "elements": "O O Si O Si O Si O O O O Si O Si O O Si O O O O O O Si O O O O Si O O O Si Si Si O O Si O O Si O Si O O Si Si O O Si O Si Si O Si Si O O O O O O O O O O O Si O O Si Si Hf O O Hf O Hf Hf O O O O O O Hf O Hf O O O O O Hf Hf O Hf Hf O O Hf Hf O O Hf Hf Hf O O Hf O Hf O O O O O O Hf Hf O O O Hf O Hf O O O O O O O O O O O O Hf O O O Hf Hf Ba O Ba O Ba O O O Ba O O W Ba Ba O O O O W O", "tags": "11100011000100101010111111001111011110100100110001010000101110011011010122222211221222221121222212211121121121211122221212121121112111112112112111111111111111111111", "positions_angstrom": [[7.627, 2.679, 10.371], [1.868, 6.277, 11.909], [0.461, 6.26, 11.051], [10.055, 2.446, 9.017], [4.059, 4.326, 6.067], [10.076, 6.903, 7.859], [3.23, 6.733, 11.094], [1.191, 4.576, 17.093], [9.13, 8.247, 5.98], [6.52, 6.773, 7.822], [8.006, 0.011, 5.912], [4.504, 9.291, 10.736], [5.602, 4.932, 6.001], [1.937, 6.441, 5.759], [0.978, 7.216, 9.814], [5.473, 0.71, 6.65], [5.679, 5.21, 11.881], [7.048, 4.171, 8.054], [7.559, 8.347, 12.443], [9.766, 10.467, 7.765], [9.478, 0.441, 10.271], [5.532, 8.425, 9.838], [4.119, 0.339, 10.258], [4.009, 1.66, 9.288], [3.326, 5.731, 9.821], [9.681, 6.923, 11.816], [3.003, 5.303, 5.221], [2.064, 6.485, 7.384], [9.147, 2.077, 17.088], [5.131, 4.474, 13.162], [1.405, 4.114, 8.904], [4.675, 6.533, 11.821], [3.913, 1.186, 6.494], [8.096, 7.146, 11.517], [6.521, 3.408, 9.412], [5.106, 9.475, 12.254], [8.917, 3.671, 16.805], [9.46, 9.825, 6.275], [7.237, 5.847, 12.075], [7.665, 1.368, 8.107], [1.809, 9.397, 6.017], [7.925, 7.482, 9.932], [6.841, 5.403, 6.999], [6.835, 9.361, 8.026], [0.57, 0.041, 12.512], [0.43, 3.389, 9.963], [6.793, 7.977, 8.881], [0.389, 10.054, 5.491], [3.007, 0.001, 5.784], [6.685, 9.697, 12.724], [3.948, 2.685, 5.775], [2.975, 4.371, 9.04], [1.074, 7.456, 8.22], [0.328, 6.162, 5.454], [9.141, 1.09, 8.781], [9.542, 6.713, 6.332], [9.214, 1.937, 12.352], [3.537, 4.511, 7.548], [5.478, 2.241, 8.955], [6.802, 2.569, 12.934], [10.404, 4.738, 10.764], [3.166, 1.264, 7.939], [1.465, 8.93, 7.579], [0.926, 2.278, 11.057], [3.188, 8.345, 10.807], [2.218, 7.992, 5.255], [5.287, 1.424, 15.631], [7.662, 1.878, 11.814], [8.254, 5.712, 6.219], [3.378, 3.019, 9.941], [6.946, 0.243, 7.156], [10.393, 1.053, 11.536], [9.803, 8.842, 24.342], [2.799, 2.345, 22.773], [8.048, 4.749, 24.768], [8.051, 0.934, 23.253], [9.797, 2.347, 22.77], [4.55, 0.934, 23.256], [7.408, 4.747, 17.718], [8.124, 1.219, 21.041], [2.799, 7.592, 22.756], [1.051, 9.986, 24.774], [8.021, 6.344, 21.137], [8.054, 9.991, 24.774], [9.801, 5.065, 22.954], [6.301, 8.843, 24.346], [6.299, 10.319, 22.964], [1.052, 6.18, 23.236], [5.297, 3.218, 20.275], [3.692, 2.555, 18.065], [4.547, 9.99, 24.779], [8.27, 6.357, 16.645], [9.806, 7.593, 22.754], [2.801, 3.598, 24.354], [6.3, 3.601, 24.349], [8.048, 2.305, 24.725], [3.353, 2.608, 20.164], [9.799, 3.599, 24.352], [9.802, 10.319, 22.958], [7.693, 3.878, 19.631], [4.962, 3.059, 16.578], [6.512, 10.401, 16.413], [4.552, 2.303, 24.73], [9.915, 6.274, 18.801], [6.403, 5.058, 20.619], [1.051, 0.934, 23.252], [10.002, 2.098, 20.501], [0.945, 6.109, 21.109], [1.05, 7.544, 24.712], [9.886, 7.346, 20.603], [1.051, 4.743, 24.77], [0.993, 4.735, 19.241], [2.239, 6.419, 18.742], [2.232, 0.152, 15.984], [6.301, 5.066, 22.948], [8.053, 7.55, 24.707], [6.296, 2.345, 22.769], [2.802, 5.063, 22.956], [2.852, 6.733, 20.539], [8.051, 6.183, 23.234], [8.85, 8.498, 19.216], [4.552, 4.747, 24.77], [8.97, 1.727, 18.681], [2.8, 8.841, 24.344], [1.095, 0.995, 21.162], [2.012, 1.475, 17.359], [1.046, 2.3, 24.726], [4.702, 6.139, 21.138], [0.192, 8.087, 16.733], [5.341, 8.832, 16.502], [6.303, 7.596, 22.755], [3.707, 8.505, 20.031], [2.739, 4.469, 20.307], [6.771, 9.931, 14.281], [2.318, 0.141, 18.778], [8.232, 1.19, 16.097], [4.554, 7.55, 24.707], [0.17, 1.754, 16.619], [6.877, 1.926, 19.571], [2.8, 10.318, 22.96], [6.507, 2.858, 17.754], [4.102, 0.839, 21.0], [4.551, 6.182, 23.235], [2.467, 9.984, 20.624], [2.912, 8.467, 17.275], [5.777, 4.474, 10.414], [10.346, 10.188, 14.894], [10.138, 3.979, 20.476], [8.562, 3.966, 14.206], [6.018, 4.749, 16.169], [0.994, 8.608, 20.578], [0.692, 4.698, 14.29], [4.318, 2.003, 13.187], [6.395, 0.316, 18.462], [6.35, 6.024, 18.903], [1.948, 4.78, 15.511], [5.661, 6.993, 14.882], [6.266, 8.667, 20.192], [8.177, 9.006, 16.714], [1.303, 2.63, 19.116], [3.098, 3.347, 15.404], [7.16, 0.332, 11.663], [9.163, 7.716, 17.521], [2.91, 6.264, 15.413]]}, "structure_after_r2SCAN": {"cell_angstrom": [10.5, 10.5, 30.0], "elements": "O O Si O Si O Si O O O O Si O Si O O Si O O O O O O Si O O O O Si O O O Si Si Si O O Si O O Si O Si O O Si Si O O Si O Si Si O Si Si O O O O O O O O O O O Si O O Si Si Hf O O Hf O Hf Hf O O O O O O Hf O Hf O O O O O Hf Hf O Hf Hf O O Hf Hf O O Hf Hf Hf O O Hf O Hf O O O O O O Hf Hf O O O Hf O Hf O O O O O O O O O O O O Hf O O O Hf Hf Ba O Ba O Ba O O O Ba O O W Ba Ba O O O O W O", "tags": "11100011000100101010111111001111011110100100110001010000101110011011010122222211221222221121222212211121121121211122221212121121112111112112112111111111111111111111", "positions_angstrom": [[7.596, 2.691, 10.324], [1.813, 6.254, 11.859], [0.396, 6.349, 11.029], [10.055, 2.446, 9.017], [4.059, 4.326, 6.067], [10.076, 6.903, 7.859], [3.182, 6.712, 11.072], [0.96, 4.998, 16.826], [9.13, 8.247, 5.98], [6.52, 6.773, 7.822], [8.006, 0.011, 5.912], [4.48, 9.264, 10.704], [5.602, 4.932, 6.001], [1.937, 6.441, 5.759], [0.966, 7.299, 9.81], [5.473, 0.71, 6.65], [5.693, 5.228, 11.845], [7.048, 4.171, 8.054], [7.451, 8.325, 12.474], [9.766, 10.467, 7.765], [9.502, 0.476, 10.266], [5.497, 8.373, 9.813], [4.095, 0.301, 10.21], [3.988, 1.656, 9.298], [3.296, 5.731, 9.788], [9.672, 7.075, 11.808], [3.003, 5.303, 5.221], [2.064, 6.485, 7.384], [8.943, 2.515, 16.885], [5.423, 4.498, 13.208], [1.362, 4.15, 8.908], [4.588, 6.463, 11.846], [3.913, 1.186, 6.494], [8.086, 7.214, 11.498], [6.475, 3.432, 9.402], [5.046, 9.465, 12.233], [8.714, 4.099, 16.598], [9.46, 9.825, 6.275], [7.246, 5.874, 11.898], [7.665, 1.368, 8.107], [1.809, 9.397, 6.017], [7.96, 7.58, 9.912], [6.841, 5.403, 6.999], [6.835, 9.361, 8.026], [0.593, 0.279, 12.516], [0.299, 3.513, 9.945], [6.793, 7.977, 8.881], [0.389, 10.054, 5.491], [3.007, 0.001, 5.784], [6.645, 9.753, 12.6], [3.948, 2.685, 5.775], [2.938, 4.359, 9.034], [1.074, 7.456, 8.22], [0.328, 6.162, 5.454], [9.141, 1.09, 8.781], [9.542, 6.713, 6.332], [8.888, 1.817, 12.379], [3.537, 4.511, 7.548], [5.437, 2.262, 8.94], [6.212, 2.136, 12.56], [10.235, 4.912, 10.603], [3.166, 1.264, 7.939], [1.465, 8.93, 7.579], [0.667, 2.534, 11.194], [3.164, 8.323, 10.793], [2.218, 7.992, 5.255], [5.182, 1.865, 15.424], [7.399, 1.7, 11.637], [8.254, 5.712, 6.219], [3.303, 2.995, 9.932], [6.946, 0.243, 7.156], [10.247, 1.194, 11.575], [9.542, 9.322, 24.042], [2.538, 2.824, 22.473], [7.787, 5.228, 24.468], [7.79, 1.414, 22.953], [9.536, 2.826, 22.47], [4.289, 1.414, 22.956], [7.214, 5.176, 17.506], [7.85, 1.678, 20.78], [2.538, 8.072, 22.456], [0.79, 10.466, 24.474], [7.771, 6.831, 20.845], [7.793, 10.47, 24.474], [9.54, 5.545, 22.654], [6.04, 9.323, 24.046], [6.038, 10.799, 22.664], [0.792, 6.66, 22.936], [5.015, 3.74, 20.034], [3.505, 2.94, 17.841], [4.286, 10.47, 24.479], [7.983, 6.838, 16.401], [9.545, 8.072, 22.454], [2.54, 4.078, 24.054], [6.039, 4.081, 24.05], [7.788, 2.784, 24.425], [3.072, 3.129, 19.939], [9.538, 4.079, 24.052], [9.541, 10.799, 22.658], [7.429, 4.323, 19.433], [4.734, 3.5, 16.339], [6.331, 10.814, 16.252], [4.291, 2.782, 24.43], [9.636, 6.703, 18.515], [6.123, 5.554, 20.353], [0.79, 1.413, 22.952], [9.729, 2.564, 20.243], [0.683, 6.548, 20.804], [0.79, 8.024, 24.412], [9.632, 7.792, 20.343], [0.79, 5.222, 24.47], [0.77, 5.206, 18.942], [1.95, 6.935, 18.437], [2.218, 0.789, 15.55], [6.04, 5.546, 22.648], [7.793, 8.03, 24.407], [6.035, 2.825, 22.469], [2.542, 5.543, 22.656], [2.573, 7.263, 20.235], [7.79, 6.663, 22.934], [8.663, 8.955, 18.968], [4.291, 5.227, 24.47], [8.714, 2.154, 18.452], [2.54, 9.321, 24.044], [0.838, 1.456, 20.849], [1.823, 1.929, 17.075], [0.786, 2.779, 24.427], [4.44, 6.663, 20.837], [-0.035, 8.478, 16.449], [5.116, 9.303, 16.222], [6.042, 8.076, 22.455], [3.472, 9.003, 19.674], [2.521, 5.011, 19.99], [6.8, 10.19, 14.102], [1.935, 0.485, 18.382], [8.012, 1.673, 15.847], [4.293, 8.029, 24.407], [-0.058, 2.11, 16.419], [6.555, 2.404, 19.374], [2.54, 10.797, 22.66], [6.269, 3.31, 17.541], [3.845, 1.311, 20.662], [4.29, 6.662, 22.935], [2.205, 10.459, 20.265], [2.674, 8.891, 16.916], [5.711, 4.502, 10.367], [10.003, 10.552, 14.777], [9.889, 4.435, 20.131], [7.738, 3.802, 14.087], [5.823, 5.162, 15.958], [0.812, 9.019, 20.347], [0.401, 4.979, 14.059], [3.656, 1.698, 13.356], [6.152, 0.761, 18.246], [6.12, 6.481, 18.622], [1.685, 5.14, 15.217], [5.556, 7.378, 14.719], [6.02, 9.144, 19.958], [7.988, 9.488, 16.533], [1.144, 3.109, 18.85], [2.863, 3.707, 15.184], [7.161, 0.112, 11.308], [8.948, 8.131, 17.284], [2.62, 6.64, 15.064]]}, "run_times": ["melt and quench of 2 cells with the learned potential PET-MAD, 64 runs (164 atoms): 1,806 to 5,911 s each on 4 vCPUs (AMD EPYC, Intel Xeon).", "r²SCAN relaxation, 127 runs (164 atoms): 127 to 850 s each on 16 vCPUs (AMD EPYC, Intel Xeon).", "HSE06 single point, 4 runs (164 atoms): 457 to 719 s each on 16 vCPUs (AMD EPYC)."]}